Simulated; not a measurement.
{"formula": "Cs3Bi2Br9", "space_group": "P-3m1", "property": "relaxed structure and ground state", "method": {"name": "optB86b-vdW", "program": "VASP 6.6.1", "in_general": "The crystal is relaxed with density functional theory in VASP, a plane-wave PAW code, using optB86b-vdW, a nonlocal van der Waals functional, with spin. DFT starts from a learned potential's guess (PET-MAD or PET-OMat) where that lies near the starting structure, and from the starting structure too where the guess goes far. A few collinear magnetic orders are tried wherever a moment survives, and the relaxation keeps the starting symmetry unless such an order lowers it. All this is at 0 K, for perfectly ordered crystals, without zero-point energy, spin–orbit coupling or a Hubbard U. VASP gives the energies, forces and stresses, and our own optimiser moves the atoms and the cell, with the stress corrected for the finite cutoff.", "caveats": ["Spin–orbit coupling, which is left out, may narrow this gap. In our tests on 266 insulators with bismuth, pooled over methods from PBE and r²SCAN to hybrids and G₀W₀, it took 0.45 eV off the gap in the median, and up to 1.7."]}, "values": {"volume_Å3_per_atom": 38.01, "density_g_per_cm3": 4.79, "formation_energy_eV_per_atom": -1.294, "band_gap_eV": 2.39, "least_direct_gap_eV": 2.42, "magnetic_order": "none"}, "structure": {"cell": {"a": 7.91, "c": 9.82}, "sites": [["Cs", "1a", 0, 0, 0], ["Cs", "2d", "1/3", "2/3", 0.3353], ["Bi", "2d", "1/3", "2/3", 0.8063], ["Br", "3e", 0.5, 0, 0], ["Br", "6i", 0.1628, 0.8372, 0.6588]], "relaxed_in": "optB86b-vdW", "starting_structure": "a measured one from the Crystallography Open Database", "before_relaxation": {"space_group": "P-3m1", "cell": {"a": 7.972, "c": 9.867}, "sites": [["Cs", "1a", 0, 0, 0], ["Cs", "2d", "1/3", "2/3", 0.3331], ["Bi", "2d", "1/3", "2/3", 0.8082], ["Br", "3e", 0.5, 0, 0], ["Br", "6i", 0.1676, 0.8324, 0.6606]]}}, "measured": ["Measured at an unlisted temperature: a = 7.972 Å and c = 9.867 Å (Lazarini, Acta Crystallographica B 33, 2961, 1977; COD 2106376). The relaxed volume is 2.0% smaller. In the measured cell, the relaxed fractional coordinates put every atom within 0.07 Å of its measured place."], "notes_on_the_results": {"notes": ["Relaxed Cs₃Bi₂Br₉: space group P-3m1, 14 atoms in the primitive cell, 38.01 Å³ per atom, 4.79 g/cm³", "Neighbours: Cs1 has 12 Br (6 at 3.96 and 6 at 4.03 Å) [CsBr₁₂ cuboctahedron]. Cs2 has 12 Br (3 at 3.94, 6 at 3.96 and 3 at 4.01 Å) [CsBr₁₂ cuboctahedron]. Bi has 6 Br (3 at 2.75 and 3 at 2.97 Å) [BiBr₆ octahedron, angles 83 to 95°]. Br1 has 2 Bi at 2.97 Å (180° apart) and 4 Cs (2 at 3.96 and 2 at 4.01 Å). Br2 has 1 Bi at 2.75 Å and 4 Cs (1 at 3.94, 2 at 3.96 and 1 at 4.03 Å).", "Formation energy: −1.294 eV per atom, from bcc Cs (space group Im-3m), rhombohedral Bi (space group R-3m) and solid Br₂ (space group Cmce).", "Magnetism: no moments survive from a start with parallel spins.", "Band gap (optB86b-vdW): 2.39 eV, indirect, from a point near k = (0.11, 0.11, 0) to Γ. At their nearest, the two edges' k-points lie 0.18 Å⁻¹ apart. The least direct gap is 2.42 eV, at Γ. Spin–orbit coupling, which is left out, may narrow this gap. In our tests on 266 insulators with bismuth, pooled over methods from PBE and r²SCAN to hybrids and G₀W₀, it took 0.45 eV off the gap in the median, and up to 1.7. Here k is in the reciprocal axes of the conventional cell."]}, "run_times": {"this_calculation": ["VASP, optB86b-vdW single point (14 atoms, 18 k-points, spin-polarised, light settings): 1.8 min on 16 vCPUs (AMD EPYC).", "The learned potential PET-OMat, finite-difference Hessian to precondition DFT's relaxation, 2 runs (14 atoms): 7 to 8 s each on 4 vCPUs (Intel Xeon).", "VASP, optB86b-vdW relaxation, 2 runs (14 atoms): 5.4 min (36 k-points, 3 steps) and 23 min (18 k-points, 4 steps) on 16 vCPUs (AMD EPYC).", "VASP, optB86b-vdW single point with band energies (14 atoms, 18 k-points, bands at 60 k-points): 4.8 min on 16 vCPUs (AMD EPYC).", "Together these used 9.3 vCPU-hours."]}}